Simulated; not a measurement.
{"formula": "ZnS", "space_group": "P3m1", "property": "electric field gradients and quadrupole couplings", "method": {"name": "r²SCAN", "program": "dft", "known_error": "In our tests on 74 crystals, 83 quadrupole couplings of various elements lay typically 10% from the measured ones, and within 25% four times in five, though small ones can be far off."}, "notes": ["The gradients are for atoms at rest. Vzz is the tensor's principal value of largest size. A coupling is the size of eQVzz/h, for the isotope's tabulated quadrupole moment Q (Stone, IAEA, INDC(NDS)-0833, 2021). A site's number counts its element's sites in the structure's order.", "The remaining notes are on the crystal's structure and ground state.", "The gap in r²SCAN is typically 20 to 30% too narrow, by our tests."], "structure": {"cell": {"a": 3.811, "c": 68.496}, "sites": [["Zn", "1a", 0, 0, 0], ["Zn", "1a", 0, 0, 0.091], ["Zn", "1a", 0, 0, 0.2273], ["Zn", "1a", 0, 0, 0.3637], ["Zn", "1a", 0, 0, 0.4547], ["Zn", "1a", 0, 0, 0.591], ["Zn", "1a", 0, 0, 0.7273], ["Zn", "1a", 0, 0, 0.8637], ["Zn", "1b", "1/3", "2/3", 0.0455], ["Zn", "1b", "1/3", "2/3", 0.1818], ["Zn", "1b", "1/3", "2/3", 0.2728], ["Zn", "1b", "1/3", "2/3", 0.4092], ["Zn", "1b", "1/3", "2/3", 0.5455], ["Zn", "1b", "1/3", "2/3", 0.6818], ["Zn", "1b", "1/3", "2/3", 0.7728], ["Zn", "1b", "1/3", "2/3", 0.9091], ["Zn", "1c", "2/3", "1/3", 0.1364], ["Zn", "1c", "2/3", "1/3", 0.3183], ["Zn", "1c", "2/3", "1/3", 0.5001], ["Zn", "1c", "2/3", "1/3", 0.6364], ["Zn", "1c", "2/3", "1/3", 0.8183], ["Zn", "1c", "2/3", "1/3", 0.9546], ["S", "1a", 0, 0, 0.0341], ["S", "1a", 0, 0, 0.1251], ["S", "1a", 0, 0, 0.2615], ["S", "1a", 0, 0, 0.3978], ["S", "1a", 0, 0, 0.4887], ["S", "1a", 0, 0, 0.625], ["S", "1a", 0, 0, 0.7615], ["S", "1a", 0, 0, 0.8978], ["S", "1b", "1/3", "2/3", 0.0796], ["S", "1b", "1/3", "2/3", 0.2159], ["S", "1b", "1/3", "2/3", 0.3069], ["S", "1b", "1/3", "2/3", 0.4433], ["S", "1b", "1/3", "2/3", 0.5796], ["S", "1b", "1/3", "2/3", 0.7159], ["S", "1b", "1/3", "2/3", 0.8069], ["S", "1b", "1/3", "2/3", 0.9432], ["S", "1c", "2/3", "1/3", 0.1705], ["S", "1c", "2/3", "1/3", 0.3523], ["S", "1c", "2/3", "1/3", 0.5342], ["S", "1c", "2/3", "1/3", 0.6705], ["S", "1c", "2/3", "1/3", 0.8524], ["S", "1c", "2/3", "1/3", 0.9886]], "relaxed_in": "r²SCAN", "starting_structure": "a calculated one from the Materials Project"}, "values": {"sites": {"Zn1": {"Vzz_1e21_V_per_m2": 0.021, "asymmetry": 0.0, "Vzz_axis": "along c (towards a neighbouring S)", "isotope": "67Zn", "quadrupole_coupling_size_MHz": 0.062, "highest_NQR_line_MHz": 0.019}, "Zn2": {"Vzz_1e21_V_per_m2": 0.033, "asymmetry": 0.0, "Vzz_axis": "along c (towards a neighbouring S)", "isotope": "67Zn", "quadrupole_coupling_size_MHz": 0.098, "highest_NQR_line_MHz": 0.029}, "Zn3": {"Vzz_1e21_V_per_m2": -0.079, "asymmetry": 0.0, "Vzz_axis": "along c (towards a neighbouring S)", "isotope": "67Zn", "quadrupole_coupling_size_MHz": 0.234, "highest_NQR_line_MHz": 0.07}, "Zn4": {"Vzz_1e21_V_per_m2": 0.021, "asymmetry": 0.0, "Vzz_axis": "along c (towards a neighbouring S)", "isotope": "67Zn", "quadrupole_coupling_size_MHz": 0.061, "highest_NQR_line_MHz": 0.018}, "Zn5": {"Vzz_1e21_V_per_m2": 0.037, "asymmetry": 0.0, "Vzz_axis": "along c (towards a neighbouring S)", "isotope": "67Zn", "quadrupole_coupling_size_MHz": 0.11, "highest_NQR_line_MHz": 0.033}, "Zn6": {"Vzz_1e21_V_per_m2": 0.0}, "Zn7": {"Vzz_1e21_V_per_m2": -0.076, "asymmetry": 0.0, "Vzz_axis": "along c (towards a neighbouring S)", "isotope": "67Zn", "quadrupole_coupling_size_MHz": 0.223, "highest_NQR_line_MHz": 0.067}, "Zn8": {"Vzz_1e21_V_per_m2": 0.007, "asymmetry": 0.0, "Vzz_axis": "along c (towards a neighbouring S)", "isotope": "67Zn", "quadrupole_coupling_size_MHz": 0.021, "highest_NQR_line_MHz": 0.006}, "Zn9": {"Vzz_1e21_V_per_m2": -0.088, "asymmetry": 0.0, "Vzz_axis": "along c (towards a neighbouring S)", "isotope": "67Zn", "quadrupole_coupling_size_MHz": 0.258, "highest_NQR_line_MHz": 0.077}, "Zn10": {"Vzz_1e21_V_per_m2": 0.027, "asymmetry": 0.0, "Vzz_axis": "along c (towards a neighbouring S)", "isotope": "67Zn", "quadrupole_coupling_size_MHz": 0.079, "highest_NQR_line_MHz": 0.024}, "Zn11": {"Vzz_1e21_V_per_m2": 0.038, "asymmetry": 0.0, "Vzz_axis": "along c (towards a neighbouring S)", "isotope": "67Zn", "quadrupole_coupling_size_MHz": 0.113, "highest_NQR_line_MHz": 0.034}, "Zn12": {"Vzz_1e21_V_per_m2": -0.085, "asymmetry": 0.0, "Vzz_axis": "along c (towards a neighbouring S)", "isotope": "67Zn", "quadrupole_coupling_size_MHz": 0.251, "highest_NQR_line_MHz": 0.075}, "Zn13": {"Vzz_1e21_V_per_m2": 0.0}, "Zn14": {"Vzz_1e21_V_per_m2": 0.028, "asymmetry": 0.0, "Vzz_axis": "along c (towards a neighbouring S)", "isotope": "67Zn", "quadrupole_coupling_size_MHz": 0.083, "highest_NQR_line_MHz": 0.025}, "Zn15": {"Vzz_1e21_V_per_m2": 0.044, "asymmetry": 0.0, "Vzz_axis": "along c (towards a neighbouring S)", "isotope": "67Zn", "quadrupole_coupling_size_MHz": 0.13, "highest_NQR_line_MHz": 0.039}, "Zn16": {"Vzz_1e21_V_per_m2": 0.0}, "Zn17": {"Vzz_1e21_V_per_m2": 0.008, "asymmetry": 0.0, "Vzz_axis": "along c (towards a neighbouring S)", "isotope": "67Zn", "quadrupole_coupling_size_MHz": 0.025, "highest_NQR_line_MHz": 0.007}, "Zn18": {"Vzz_1e21_V_per_m2": 0.0}, "Zn19": {"Vzz_1e21_V_per_m2": 0.007, "asymmetry": 0.0, "Vzz_axis": "along c (towards a neighbouring S)", "isotope": "67Zn", "quadrupole_coupling_size_MHz": 0.02, "highest_NQR_line_MHz": 0.006}, "Zn20": {"Vzz_1e21_V_per_m2": 0.008, "asymmetry": 0.0, "Vzz_axis": "along c (towards a neighbouring S)", "isotope": "67Zn", "quadrupole_coupling_size_MHz": 0.022, "highest_NQR_line_MHz": 0.007}, "Zn21": {"Vzz_1e21_V_per_m2": 0.01, "asymmetry": 0.0, "Vzz_axis": "along c (towards a neighbouring S)", "isotope": "67Zn", "quadrupole_coupling_size_MHz": 0.03, "highest_NQR_line_MHz": 0.009}, "Zn22": {"Vzz_1e21_V_per_m2": 0.0}, "S1": {"Vzz_1e21_V_per_m2": 0.076, "asymmetry": 0.0, "isotope": "33S", "quadrupole_coupling_size_MHz": 0.128, "highest_NQR_line_MHz": 0.064}, "S2": {"Vzz_1e21_V_per_m2": 0.008, "asymmetry": 0.0, "isotope": "33S", "quadrupole_coupling_size_MHz": 0.014, "highest_NQR_line_MHz": 0.007}, "S3": {"Vzz_1e21_V_per_m2": 0.2, "asymmetry": 0.0, "isotope": "33S", "quadrupole_coupling_size_MHz": 0.338, "highest_NQR_line_MHz": 0.169}, "S4": {"Vzz_1e21_V_per_m2": 0.076, "asymmetry": 0.0, "isotope": "33S", "quadrupole_coupling_size_MHz": 0.127, "highest_NQR_line_MHz": 0.063}, "S5": {"Vzz_1e21_V_per_m2": 0.015, "asymmetry": 0.0, "isotope": "33S", "quadrupole_coupling_size_MHz": 0.026, "highest_NQR_line_MHz": 0.013}, "S6": {"Vzz_1e21_V_per_m2": 0.0}, "S7": {"Vzz_1e21_V_per_m2": 0.2, "asymmetry": 0.0, "isotope": "33S", "quadrupole_coupling_size_MHz": 0.34, "highest_NQR_line_MHz": 0.17}, "S8": {"Vzz_1e21_V_per_m2": 0.0}, "S9": {"Vzz_1e21_V_per_m2": 0.196, "asymmetry": 0.0, "isotope": "33S", "quadrupole_coupling_size_MHz": 0.329, "highest_NQR_line_MHz": 0.165}, "S10": {"Vzz_1e21_V_per_m2": 0.079, "asymmetry": 0.0, "isotope": "33S", "quadrupole_coupling_size_MHz": 0.133, "highest_NQR_line_MHz": 0.066}, "S11": {"Vzz_1e21_V_per_m2": 0.015, "asymmetry": 0.0, "isotope": "33S", "quadrupole_coupling_size_MHz": 0.024, "highest_NQR_line_MHz": 0.012}, "S12": {"Vzz_1e21_V_per_m2": 0.199, "asymmetry": 0.0, "isotope": "33S", "quadrupole_coupling_size_MHz": 0.333, "highest_NQR_line_MHz": 0.167}, "S13": {"Vzz_1e21_V_per_m2": 0.0}, "S14": {"Vzz_1e21_V_per_m2": 0.08, "asymmetry": 0.0, "isotope": "33S", "quadrupole_coupling_size_MHz": 0.134, "highest_NQR_line_MHz": 0.067}, "S15": {"Vzz_1e21_V_per_m2": 0.018, "asymmetry": 0.0, "isotope": "33S", "quadrupole_coupling_size_MHz": 0.03, "highest_NQR_line_MHz": 0.015}, "S16": {"Vzz_1e21_V_per_m2": 0.0}, "S17": {"Vzz_1e21_V_per_m2": 0.0}, "S18": {"Vzz_1e21_V_per_m2": 0.0}, "S19": {"Vzz_1e21_V_per_m2": 0.0}, "S20": {"Vzz_1e21_V_per_m2": 0.0}, "S21": {"Vzz_1e21_V_per_m2": 0.0}, "S22": {"Vzz_1e21_V_per_m2": 0.0}}}, "ground_state": {"method": "r²SCAN", "program": "dft", "energy_above_hull_meV_per_atom": 0, "magnetic_order": "none"}, "notes_on_the_results": {"notes": ["At Zn6, Zn13, Zn16, Zn18, Zn22, S6, S8, S13, S16, S17, S18, S19, S20, S21 and S22, Vzz is under 0.005 in size, and is counted as zero."]}, "run_times": {"this_property": ["r²SCAN single point with electric field gradients (44 atoms, 100 k-points): 46 s on 16 vCPUs (Intel Xeon)."]}}